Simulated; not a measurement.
{"formula": "C12H26Cl2N6O12Pd", "space_group": "P-1", "property": "band gap", "method": {"name": "HSE06, without phonons or spin–orbit coupling, but for the values that name the coupling", "program": "dft", "known_error": ""}, "notes": ["If this gap lies between the filled and the empty d levels of Pd, excitations within that shell can absorb light far below it.", "HSE06's band edges were sought on its k-mesh, at points where the ground state's bands lie at or near their edges, and where its own levels pointed to a narrower gap. So a place that symmetry doesn't fix is usually taken from those bands, and is only rough.", "Coordinates of k are in the reciprocal axes of the conventional cell."], "values": {"band_gap_eV": 3.99, "gap_type": "indirect, but nearly direct", "valence_top_at": "near k = (0.33, −0.4, 0.02)", "conduction_bottom_at": "zone-boundary point k = (0.5, 0, 0)", "least_direct_gap_eV": 4.01, "least_direct_gap_at": "zone-boundary point k = (0.5, 0, 0)", "band_gap_with_spin_orbit_eV": 3.96}, "structure": {"cell": {"a": 8.021, "b": 8.288, "c": 9.151, "alpha": 66.85, "beta": 68.17, "gamma": 69.98}, "sites": [["N", "2i", 0.024, 0.7304, 0.1267], ["N", "2i", 0.2807, 0.9322, 0.9117], ["N", "2i", 0.3583, 0.3005, 0.794], ["H", "2i", 0.0058, 0.3225, 0.9428], ["H", "2i", 0.0587, 0.261, 0.6305], ["H", "2i", 0.0747, 0.4601, 0.6502], ["H", "2i", 0.2513, 0.5065, 0.1561], ["H", "2i", 0.2503, 0.6927, 0.2087], ["H", "2i", 0.2995, 0.7017, 0.8578], ["H", "2i", 0.3159, 0.986, 0.6611], ["H", "2i", 0.3292, 0.9628, 0.9841], ["H", "2i", 0.3757, 0.4556, 0.4753], ["H", "2i", 0.3784, 0.2654, 0.4303], ["H", "2i", 0.4813, 0.6845, 0.9349], ["H", "2i", 0.4393, 0.7382, 0.5013], ["H", "2i", 0.5115, 0.9864, 0.7101], ["Pd", "1a", 0, 0, 0], ["C", "2i", 0.0965, 0.3134, 0.7033], ["C", "2i", 0.2225, 0.6533, 0.1207], ["C", "2i", 0.302, 0.232, 0.689], ["C", "2i", 0.3332, 0.7334, 0.947], ["C", "2i", 0.3607, 0.0269, 0.7378], ["C", "2i", 0.4126, 0.3088, 0.5115], ["O", "2i", 0.0812, 0.3274, 0.117], ["O", "2i", 0.1053, 0.8488, 0.6478], ["O", "2i", 0.1428, 0.226, 0.3749], ["O", "2i", 0.2037, 0.0162, 0.235], ["O", "2i", 0.3179, 0.4626, 0.7696], ["O", "2i", 0.4437, 0.1901, 0.8919], ["Cl", "2i", 0.0794, 0.1785, 0.2712]], "relaxed_in": "r²SCAN+rVV10", "starting_structure": "a measured one from the Crystallography Open Database"}, "ground_state": {"method": "r²SCAN+rVV10", "program": "dft", "energy_above_hull_meV_per_atom": 561, "band_gap_eV": 2.45, "magnetic_order": "none"}, "notes_on_the_results": {"notes": ["The gap with spin–orbit coupling is HSE06's, less the 0.03 eV that the coupling takes from the gap in r²SCAN on this structure.", "The remaining notes are on the crystal's structure and ground state.", "Its volume ends 7% smaller than in the measured structure from which it began. The calculation leaves out thermal and zero-point expansion."]}, "run_times": {"this_property": ["HSE06 single point with band energies (59 atoms, 3×3×3 k-mesh, bands at 8 k-points): 21 s on 32 vCPUs (AMD EPYC).", "r²SCAN single point, 2 runs (59 atoms): 10 s (3×3×3 k-mesh) and 16 s (80 k-points) on 16 vCPUs (AMD EPYC).", "r²SCAN single point with band energies, 2 runs (59 atoms, 3×3×3 k-mesh): 18 s (bands at 39 k-points) and 22 s (bands at 108 k-points) on 16 vCPUs (AMD EPYC).", "r²SCAN+SOC single point with band energies (59 atoms, 3×3×3 k-mesh, with a search for the band edges over many further k-points): 21 s on 16 vCPUs (AMD EPYC).", "Together these used 34 vCPU-minutes.", "Of these, the runs added for a study of the band edges with spin–orbit coupling (methods run: r²SCAN, r²SCAN+SOC) used 23 vCPU-minutes.", "A calculation may also rest on runs that weren't added for it."]}}